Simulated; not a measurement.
{"material": "amorphous SiO₂/largely crystalline HfO₂ with an oxide layer of 50% Ce and 50% Zr", "family": "dipole layers between amorphous silica and largely crystalline hafnia", "design": {"dopant": "Ce", "codopant": "Zr", "share": 50}, "added_cations_1e14_per_cm2": {"Ce": 3.63, "Zr": 3.63}, "method": "Learned potentials made this structure. NEP89 quenched the two films, and PET-MAD relaxed them, and then, with every mass set to 25 u, melted the middle of the stack at 5000 K, held it at 3200 K for 4.5 ps, cooled it to 1400 K in 9 ps and then to 100 K, and relaxed it. r²SCAN at 500 eV (PAW, Γ point, dipole correction) then relaxed it for up to 12 steps, towards 0.12 eV/Å. Atoms tagged 0 stayed where the potentials put them, and those tagged 2 moved as one body. The undoped stacks' and crystalline oxides' values were calculated beforehand in the DFT code, with the same PAW files. A threshold shift is the vacuum step of a blank, which is the same stack with a layer of HfO₂, less this stack's.", "check_against_measurements": "This method missed its check: for six elements, differences between mean shifts were 0.32 V off, where 0.25 was allowed and predicting no change gives 0.44. That supports a large change's direction, and not its size. The other quantities are unchecked. No measured shift was compared for Ce. No measured shift was compared for Zr.", "limits": "There is no silicon channel, gate metal or fixed charge, and the layer was put at the interface by hand. The potentials have no explicit long-range electrostatics. PET-MAD's energies favour large dipoles more than r²SCAN's do, so it probably exaggerates differences between layers. The slab's free faces can set its gap. The melt's height is fixed by an assumed volume for each oxide, which the added thickness mostly repeats.", "note": "This is one small glass. Its step scatters from glass to glass by 0.6 to 1.2 V, depending on the layer, so only the mean of many is a prediction. A state's shares are as the DFT code divides it among the atoms, and another division would give other shares.", "zero_of_the_shifts": "The blank only adds HfO₂ to HfO₂, which should shift nothing, yet its vacuum step lies 0.26 ± 0.05 V from that of the stack with no layer, for an unknown cause. So the zero of these shifts is unsure by about that much, and those from the blank were mostly more negative than the measured ones.", "threshold_shift_of_all_cells_V": {"mean": -0.404, "standard_error": 0.06, "cells": 124, "mean_from_the_stack_with_no_layer": -0.144}, "r2SCAN": {"vacuum_step_hafnia_less_silica_eV": -1.768, "slab_gap_eV": 1.509, "highest_filled_state_shares": {"O": 0.95, "Si": 0.0, "Hf": 0.05, "Ce": 0.0, "Zr": 0.0}, "lowest_empty_state_shares": {"O": 0.05, "Si": 0.0, "Hf": 0.0, "Ce": 0.95, "Zr": 0.0}, "threshold_shift_V": -0.061, "largest_force_left_eV_per_angstrom": 0.075, "dopants": {"Ce": {"effective_coordination_number": 5.06, "oxygen_bond_angstrom": 2.247, "share_of_its_oxygens_on_Si": 0.17, "share_of_its_oxygens_on_Hf": 0.67}, "Zr": {"effective_coordination_number": 5.23, "oxygen_bond_angstrom": 2.085, "share_of_its_oxygens_on_Si": 0.29, "share_of_its_oxygens_on_Hf": 0.57}}, "Si_O_Si_bridges": 43, "oxygens_on_one_Si": 10, "O_O_bonds": 0}, "structure_from_the_learned_potentials": {"cell_angstrom": [10.5, 10.5, 29.0], "elements": "O O Si O O Si O O O O Si Si O Si O O Si Si Si O Si O O O Si Si O O O O Si Si O O O O Si O O O O O Si O Si Si O Si O O O O Si O O O O O O O O Si O Si Si Si O O Si O O O O O Hf O O O O O O Hf Hf Hf Hf O Hf Hf O O O O O O O Hf O Hf O O O O O O Hf O Hf Hf O O Hf O Hf O O O O O Hf Hf Hf O O Hf O O O Hf O O O Hf Hf O O Hf O O O O Hf Hf O O Ce O Zr Zr Zr O Ce O O O Ce O O O O O O O Zr O O Ce O O", "tags": "100111001101111001110010100101000110100000010100001100010110011111110101211221212111122111112222212112211222112221221111111122221112212212112222111111111111111111111111", "positions_angstrom": [[0.385, 3.02, 10.914], [4.109, 6.675, 7.151], [1.584, 4.051, 7.675], [7.992, 9.819, 12.146], [8.825, 4.183, 11.881], [1.405, 4.259, 10.67], [2.352, 7.379, 5.398], [8.678, 5.124, 7.292], [1.561, 0.342, 8.946], [8.754, 3.508, 9.367], [1.629, 8.667, 6.119], [8.262, 5.716, 11.882], [1.628, 7.248, 12.21], [1.665, 9.182, 9.182], [5.492, 7.652, 13.362], [1.655, 8.47, 7.745], [7.398, 9.168, 8.208], [1.434, 0.968, 14.156], [7.643, 0.306, 10.94], [6.872, 0.328, 14.255], [3.836, 0.393, 5.976], [2.869, 3.189, 7.207], [4.598, 8.043, 18.298], [0.127, 3.354, 7.51], [6.588, 6.808, 14.206], [7.943, 5.652, 5.928], [7.91, 9.407, 5.108], [0.621, 8.385, 10.136], [6.96, 10.434, 7.287], [0.617, 5.656, 10.468], [5.672, 6.67, 7.571], [6.789, 10.482, 5.667], [5.194, 10.15, 5.426], [3.279, 9.38, 9.557], [2.881, 0.19, 14.307], [5.534, 3.272, 6.333], [0.427, 7.103, 11.176], [0.074, 8.82, 5.631], [6.182, 8.06, 8.267], [6.534, 6.389, 6.24], [7.602, 4.289, 5.055], [2.514, 9.981, 5.724], [3.943, 3.288, 5.977], [3.861, 1.582, 9.954], [9.007, 8.393, 5.833], [5.002, 2.171, 10.935], [3.984, 0.674, 7.582], [2.973, 6.073, 6.145], [8.116, 2.613, 6.958], [3.692, 1.853, 5.222], [4.58, 6.076, 10.94], [2.052, 4.099, 9.224], [9.042, 3.619, 7.806], [3.614, 4.779, 5.323], [7.008, 1.477, 5.022], [7.19, 5.814, 10.685], [8.846, 6.849, 5.281], [7.476, 5.822, 13.278], [6.133, 0.984, 11.123], [8.65, 8.45, 7.432], [5.913, 5.393, 8.539], [3.234, 0.454, 9.003], [8.673, 1.562, 11.036], [9.273, 3.043, 10.823], [3.13, 3.294, 13.045], [5.748, 5.242, 10.182], [7.729, 9.869, 9.616], [2.516, 4.265, 11.864], [7.038, 2.917, 5.792], [4.266, 2.272, 12.397], [1.665, 5.462, 6.896], [0.179, 0.651, 18.651], [0.569, 6.035, 23.971], [8.968, 1.226, 15.214], [6.994, 1.376, 16.023], [8.21, 7.776, 21.963], [5.489, 0.781, 22.158], [1.881, 2.448, 13.622], [8.254, 2.524, 23.917], [1.604, 2.98, 19.975], [0.564, 2.535, 23.976], [6.188, 9.246, 17.538], [3.226, 7.98, 19.85], [6.686, 3.978, 20.191], [8.859, 3.897, 17.065], [0.562, 9.538, 23.978], [6.962, 4.276, 23.544], [5.648, 6.259, 18.533], [9.492, 9.566, 20.384], [7.089, 3.408, 16.083], [3.087, 7.155, 14.467], [4.001, 5.613, 17.224], [8.21, 4.274, 21.959], [8.254, 9.521, 23.923], [5.489, 4.281, 22.154], [1.712, 7.786, 23.549], [0.239, 0.783, 22.16], [5.27, 0.842, 19.698], [2.96, 7.792, 21.962], [4.675, 2.756, 20.357], [1.056, 1.099, 15.778], [8.21, 0.773, 21.964], [5.489, 7.784, 22.156], [9.594, 2.394, 20.408], [9.989, 0.188, 16.763], [0.237, 7.786, 22.162], [4.374, 2.532, 22.444], [6.96, 7.776, 23.547], [3.83, 9.123, 12.18], [4.373, 9.629, 20.387], [1.71, 0.786, 23.552], [8.259, 6.02, 23.918], [9.625, 2.53, 22.446], [6.877, 10.003, 19.343], [5.813, 2.529, 23.971], [3.005, 9.537, 23.922], [3.879, 4.199, 14.15], [5.078, 1.938, 15.369], [10.359, 4.125, 19.712], [1.606, 0.866, 20.011], [8.896, 10.154, 13.909], [2.382, 9.501, 17.052], [7.841, 9.898, 16.687], [8.564, 0.742, 19.628], [2.96, 4.284, 21.958], [3.01, 6.036, 23.913], [3.007, 2.539, 23.92], [9.627, 6.03, 22.445], [10.104, 6.079, 20.263], [9.121, 5.713, 16.317], [4.058, 6.091, 20.108], [9.623, 9.533, 22.449], [6.958, 0.776, 23.549], [6.657, 5.946, 20.161], [5.816, 6.03, 23.968], [4.377, 6.033, 22.44], [6.986, 1.972, 19.967], [0.239, 4.281, 22.16], [5.673, 4.213, 18.424], [1.635, 9.302, 20.179], [1.714, 4.283, 23.547], [4.372, 9.533, 22.447], [5.812, 9.529, 23.975], [2.96, 0.79, 21.965], [3.411, 0.806, 16.542], [1.802, 7.173, 18.694], [0.099, 8.0, 19.582], [4.967, 4.082, 15.848], [3.63, 7.17, 12.435], [5.566, 0.802, 17.646], [4.991, 10.052, 13.554], [7.637, 7.965, 14.721], [8.378, 4.233, 18.924], [3.46, 3.093, 17.016], [3.085, 7.64, 16.374], [8.574, 1.645, 17.654], [5.586, 3.61, 10.477], [4.875, 9.375, 15.914], [9.888, 8.593, 17.83], [3.236, 1.08, 18.93], [0.215, 0.341, 13.314], [7.101, 7.407, 17.612], [8.778, 7.642, 16.369], [9.929, 9.111, 15.321], [0.231, 3.936, 17.815], [3.284, 3.962, 18.917], [9.394, 6.917, 11.759], [5.902, 5.908, 15.367]]}, "structure_after_r2SCAN": {"cell_angstrom": [10.5, 10.5, 29.0], "elements": "O O Si O O Si O O O O Si Si O Si O O Si Si Si O Si O O O Si Si O O O O Si Si O O O O Si O O O O O Si O Si Si O Si O O O O Si O O O O O O O O Si O Si Si Si O O Si O O O O O Hf O O O O O O Hf Hf Hf Hf O Hf Hf O O O O O O O Hf O Hf O O O O O O Hf O Hf Hf O O Hf O Hf O O O O O Hf Hf Hf O O Hf O O O Hf O O O Hf Hf O O Hf O O O O Hf Hf O O Ce O Zr Zr Zr O Ce O O O Ce O O O O O O O Zr O O Ce O O", "tags": "100111001101111001110010100101000110100000010100001100010110011111110101211221212111122111112222212112211222112221221111111122221112212212112222111111111111111111111111", "positions_angstrom": [[0.444, 3.019, 10.921], [4.109, 6.675, 7.151], [1.584, 4.051, 7.675], [8.072, 9.852, 12.185], [8.887, 4.186, 11.894], [1.47, 4.251, 10.669], [2.352, 7.379, 5.398], [8.678, 5.124, 7.292], [1.626, 0.33, 9.012], [8.784, 3.507, 9.375], [1.629, 8.667, 6.119], [8.349, 5.73, 11.872], [1.734, 7.206, 12.236], [1.74, 9.17, 9.186], [5.64, 7.732, 13.332], [1.655, 8.47, 7.745], [7.398, 9.168, 8.208], [1.585, 1.082, 14.176], [7.706, 0.307, 10.954], [6.97, 0.522, 14.253], [3.836, 0.393, 5.976], [2.869, 3.189, 7.207], [4.754, 8.298, 18.335], [0.127, 3.354, 7.51], [6.753, 6.927, 14.19], [7.943, 5.652, 5.928], [7.91, 9.407, 5.108], [0.733, 8.37, 10.174], [6.96, 10.434, 7.287], [0.682, 5.645, 10.49], [5.672, 6.67, 7.571], [6.789, 10.482, 5.667], [5.194, 10.15, 5.426], [3.365, 9.346, 9.526], [3.024, 0.294, 14.342], [5.534, 3.272, 6.333], [0.523, 7.09, 11.196], [0.074, 8.82, 5.631], [6.182, 8.06, 8.267], [6.534, 6.389, 6.24], [7.602, 4.289, 5.055], [2.514, 9.981, 5.724], [3.943, 3.288, 5.977], [3.946, 1.555, 9.983], [9.007, 8.393, 5.833], [5.085, 2.18, 10.945], [3.984, 0.674, 7.582], [2.973, 6.073, 6.145], [8.116, 2.613, 6.958], [3.692, 1.853, 5.222], [4.682, 6.077, 10.976], [2.086, 4.102, 9.213], [9.042, 3.619, 7.806], [3.614, 4.779, 5.323], [7.008, 1.477, 5.022], [7.276, 5.81, 10.672], [8.846, 6.849, 5.281], [7.589, 5.884, 13.282], [6.204, 0.991, 11.164], [8.65, 8.45, 7.432], [5.913, 5.393, 8.539], [3.296, 0.438, 9.026], [8.741, 1.563, 11.049], [9.331, 3.05, 10.823], [3.274, 3.397, 13.046], [5.827, 5.24, 10.183], [7.74, 9.867, 9.628], [2.608, 4.273, 11.832], [7.038, 2.917, 5.792], [4.376, 2.34, 12.413], [1.665, 5.462, 6.896], [0.372, 0.912, 18.639], [0.771, 6.324, 24.012], [9.092, 1.422, 15.213], [7.115, 1.58, 16.002], [8.411, 8.065, 22.003], [5.691, 1.07, 22.198], [2.047, 2.577, 13.704], [8.456, 2.813, 23.958], [1.773, 3.296, 19.981], [0.766, 2.824, 24.017], [6.332, 9.491, 17.592], [3.399, 8.265, 19.894], [6.852, 4.246, 20.228], [9.007, 4.114, 17.071], [0.764, 9.826, 24.018], [7.163, 4.564, 23.585], [5.799, 6.506, 18.56], [9.704, 9.876, 20.423], [7.22, 3.613, 16.124], [3.266, 7.358, 14.476], [4.146, 5.862, 17.243], [8.411, 4.562, 22.0], [8.456, 9.81, 23.964], [5.69, 4.569, 22.195], [1.913, 8.075, 23.589], [0.441, 1.072, 22.201], [5.438, 1.122, 19.724], [3.161, 8.081, 22.002], [4.853, 3.046, 20.393], [1.193, 1.236, 15.791], [8.411, 1.061, 22.005], [5.69, 8.072, 22.197], [9.808, 2.648, 20.438], [10.11, 0.392, 16.784], [0.439, 8.074, 22.202], [4.575, 2.82, 22.484], [7.162, 8.065, 23.588], [3.937, 9.167, 12.192], [4.569, 9.91, 20.42], [1.911, 1.074, 23.592], [8.46, 6.309, 23.958], [9.826, 2.819, 22.486], [7.059, 10.288, 19.357], [6.014, 2.818, 24.012], [3.207, 9.826, 23.962], [4.029, 4.376, 14.098], [5.192, 2.174, 15.406], [10.492, 4.41, 19.724], [1.738, 1.145, 20.049], [9.009, 10.332, 13.913], [2.564, 9.732, 17.138], [7.945, 10.096, 16.647], [8.734, 1.019, 19.659], [3.162, 4.572, 21.999], [3.212, 6.324, 23.953], [3.209, 2.827, 23.961], [9.828, 6.318, 22.486], [10.257, 6.36, 20.298], [9.236, 5.936, 16.351], [4.244, 6.369, 20.145], [9.824, 9.821, 22.49], [7.16, 1.064, 23.589], [6.858, 6.209, 20.152], [6.018, 6.318, 24.009], [4.579, 6.321, 22.48], [7.163, 2.243, 20.023], [0.44, 4.569, 22.201], [5.825, 4.462, 18.461], [1.819, 9.593, 20.214], [1.916, 4.572, 23.587], [4.574, 9.822, 22.488], [6.013, 9.817, 24.016], [3.162, 1.078, 22.006], [3.53, 1.059, 16.574], [1.963, 7.434, 18.775], [0.26, 8.279, 19.612], [5.102, 4.289, 15.843], [3.738, 7.209, 12.442], [5.68, 1.023, 17.668], [5.123, 10.062, 13.571], [7.789, 8.095, 14.69], [8.537, 4.446, 18.942], [3.574, 3.347, 17.039], [3.267, 7.879, 16.393], [8.714, 1.837, 17.668], [5.679, 3.606, 10.467], [5.03, 9.56, 15.932], [10.014, 8.838, 17.858], [3.385, 1.378, 18.987], [0.356, 0.474, 13.337], [7.222, 7.645, 17.618], [8.888, 7.866, 16.378], [10.043, 9.311, 15.337], [0.374, 4.206, 17.836], [3.454, 4.204, 18.95], [9.487, 6.92, 11.766], [6.053, 6.078, 15.382]]}, "run_times": ["melt and quench of 2 cells with the learned potential PET-MAD, 64 runs (168 atoms): 3,961 to 6,236 s each on 4 vCPUs (AMD EPYC, Intel Xeon).", "r²SCAN relaxation, 126 runs (168 atoms): 419 to 7,261 s each on 16 vCPUs (AMD EPYC, Intel Xeon).", "HSE06 single point, 4 runs (168 atoms): 572 to 2,660 s each on 16 vCPUs (AMD EPYC, Intel Xeon).", "r²SCAN relaxation, with no result as it passed its time limit: 21,604 s on 16 vCPUs (AMD EPYC)."]}